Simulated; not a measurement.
{"formula": "InPuCl5", "space_group": "P1", "property": "orbital make-up of the electronic states", "method": {"name": "r²SCAN+U (U = 1 eV on Pu), with Löwdin's projections of the states", "program": "dft", "known_error": "We haven't tested it with a U on an f shell, and without a U another choice of orbitals often changes a share by 10 to 60% of itself, and typically moves a centre by 0.1 eV, or by 0.3 for an early metal's d and 0.7 for a metal's p."}, "notes": ["The DFT code projects the states on free atoms' orbitals, made orthogonal by Löwdin's method, and our own script averages over energy, so counts and shares are approximate.", "A shell's centre is the mean energy of the middle 80% of its filled states, over all its element's atoms, and its marks are the means around their 10% and 90% points. Its count includes its share of the bonds, so a formally empty shell has one too.", "Energies are from the valence-band top, and states are counted down to −12 eV, or −17 for In 5s, In 5p, Pu 6d and Cl 3p. A shell may have gaps between its marks, so its centre is a mean and needn't be a level. Weight in a distant band can pull a mark far out, and the centre too.", "The U lowers the filled states of the shell that it acts on and raises the empty ones, so these figures depend on its size.", "In reality the 5f states of Pu are much changed by spin–orbit coupling and by correlation, which are left out, so their figures are only a rough guide.", "The shares of the highest filled and the lowest empty state are means over any states that are degenerate with them. Those within 0.3 eV can differ, since a flatter band nearby can outweigh that state.", "The rest of the states lies in shells that aren't named, such as most elements' outer s, or in no orbital, as between the atoms. Most metals' empty p shells aren't projected on, so their neighbours' counts and shares take in part of that weight.", "The d shell of Pu is wide enough to take in part of the neighbours' states, so its weight in the filled states can be too high.", "These states are calculated without spin–orbit coupling, which would split In 5p.", "The remaining notes are on the crystal's structure and ground state.", "With spin–orbit coupling a gap in r²SCAN+U is usually too narrow, so it needn't be nearer the real one than the gap without.", "r²SCAN+U can choose the wrong magnetic order, or give one to a crystal that really has none."], "caution": "The crystal's structure or ground state is in some doubt; see the notes after the results.", "structure": {"cell": {"a": 5.457, "b": 8.385, "c": 10.079, "alpha": 68.38, "beta": 76.52, "gamma": 76.37}, "sites": [["In", "1a", 0, 0, 0], ["In", "1a", 0.0019, 0.926, 0.48], ["Pu", "1a", 0.445, 0.4445, 0.2947], ["Pu", "1a", 0.4466, 0.482, 0.7922], ["Cl", "1a", 0.066, 0.788, 0.74], ["Cl", "1a", 0.1903, 0.1584, 0.4844], ["Cl", "1a", 0.2922, 0.7868, 0.3117], ["Cl", "1a", 0.4312, 0.1756, 0.0072], ["Cl", "1a", 0.485, 0.6148, 0.0004], ["Cl", "1a", 0.5492, 0.3474, 0.5722], ["Cl", "1a", 0.659, 0.7558, 0.5475], ["Cl", "1a", 0.7801, 0.1386, 0.2706], ["Cl", "1a", 0.9266, 0.5406, 0.239], ["Cl", "1a", 0.9681, 0.3749, 0.7995]], "relaxed_in": "r²SCAN+U (U = 1 eV on Pu)", "starting_structure": "a guess, made by putting other elements into a known structure and scaling its cell"}, "values": {"filled_shells": {"In 5s": {"electrons_per_atom": 1.4, "centre_eV": -3.03, "lower_mark_eV": -8.7, "upper_mark_eV": -0.3}, "In 5p": {"electrons_per_atom": 1.0, "centre_eV": null, "lower_mark_eV": null, "upper_mark_eV": -2.1}, "Pu 6d": {"electrons_per_atom": 1.7, "centre_eV": null, "lower_mark_eV": null, "upper_mark_eV": -2.3}, "Pu 5f": {"electrons_per_atom": 5.2, "centre_eV": -0.77, "lower_mark_eV": -2.3, "upper_mark_eV": -0.1}, "Cl 3p": {"electrons_per_atom": 5.4, "centre_eV": -2.64, "lower_mark_eV": -4.2, "upper_mark_eV": -1.4}}, "shares_within_0.3_eV_of_the_valence_band_top_percent": {"Pu 5f": 80, "Cl 3p": 11, "In 5s": 7, "In 5p": 1, "the rest": 1}, "shares_within_0.3_eV_of_the_conduction_band_bottom_percent": {"Pu 5f": 92, "Cl 3p": 5, "Pu 6d": 1, "In 5s": 1, "the rest": 1}, "shares_of_the_highest_filled_state_percent": {"Pu 5f": 78, "Cl 3p": 15, "In 5s": 5, "the rest": 1}, "shares_of_the_lowest_empty_state_percent": {"Pu 5f": 93, "Cl 3p": 4, "Pu 6d": 2, "the rest": 1}}, "ground_state": {"method": "r²SCAN+U", "program": "dft", "energy_above_hull_meV_per_atom": 91, "magnetic_order": "antiferromagnetic", "kind_of_order_is_decided_in_this_method": false}, "notes_on_the_results": {"notes": ["Part of In 5p lies far down, among the s bands, which pull its lower mark down to −15.4 eV, and can pull its centre too, which comes out at −6.90 eV, so neither is given as a value.", "Part of Pu 6d lies far down, among the s bands, which pull its lower mark down to −14.9 eV, and can pull its centre too, which comes out at −5.79 eV, so neither is given as a value.", "The remaining notes are on the crystal's structure and ground state.", "The crystal's relaxation began in space group C2/c with 14 atoms in the primitive cell, and didn't keep that symmetry.", "The ground state's moments on plutonium are the spins alone, without the orbital moments that spin–orbit coupling brings. The real moments on plutonium, and their order, may be quite different, or they may vanish.", "The magnetic order is undecided, since a start with parallel spins from this structure ends lower.", "Against the structure on which the magnetic orders were first compared, the lowest one's relaxation strains the crystal by up to 28.1% and shifts atoms by up to 1.93 Å.", "Relaxed from the crystal's structure, a start with parallel spins ends as low or lower, so the magnetic order is in doubt.", "The electrons with a U may settle in several states, and this is the lowest that a search found in this cell. An order of f orbitals can distort a crystal far more here than it really does."]}, "run_times": {"this_property": ["r²SCAN+U single point with density of states (28 atoms, 45 k-points, 231-point k-mesh for the density of states, spin-polarised): 17 min on 16 vCPUs (Intel Xeon)."]}}